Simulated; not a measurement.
{"formula": "Mg2Au5Ge", "space_group": "Cmmm", "property": "Bader charges", "method": {"name": "r²SCAN, with Bader's analysis of the density", "program": "our DFT code", "known_error": "In our tests on over 100 crystals, our DFT code's and VASP's mean charges of an element differed by 0.01 e in the median, and by about 0.3 e at most, in perchlorates, where our DFT code's match a calculation with all the electrons."}, "notes": ["Sites are numbered by element in the order of the structure's list, and are given only where an element's atoms differ by 0.05 e or more.", "A Bader charge is not an oxidation state: in a salt it's usually smaller, and in an alloy it also counts how the atoms share the space.", "Our own script averages the atoms' charges, and gives any maximum of the density on a bond between two like atoms of a non-metal or metalloid to those atoms.", "Electrons between the atoms, as in an electride, count as an atom's unless the density has a maximum there.", "The values leave out spin–orbit coupling."], "values": {"mean_charges_e": {"Mg": 1.65, "Au": -0.68, "Ge": 0.11}, "charges_of_unlike_sites_e": {"Au1": -0.59, "Au2": -0.7, "Au3": -0.71}, "mean_basin_volumes_Å3": {"Mg": 5.7, "Au": 22.2, "Ge": 17.4}}, "structure": {"cell": {"a": 7.904, "b": 8.402, "c": 4.203}, "sites": [["Mg", "4i", 0, 0.2646, 0], ["Au", "2c", 0.5, 0, 0.5], ["Au", "4f", 0.25, 0.25, 0.5], ["Au", "4g", 0.2374, 0, 0], ["Ge", "2d", 0, 0, 0.5]], "relaxed_in": "r²SCAN", "starting_structure": "a calculated one from the Alexandria database"}, "ground_state": {"method": "r²SCAN", "program": "our DFT code", "energy_above_hull_meV_per_atom": 93, "magnetic_order": "none"}, "run_times": {"this_property": ["Our DFT code, r²SCAN single point with Bader charges (8 atoms, 700 k-points): 37 s on 4 vCPUs (AMD EPYC)."]}}